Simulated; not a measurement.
{"formula": "Sc4Pt2CuZn", "space_group": "R-3m", "property": "orbital make-up of the electronic states", "method": {"name": "r²SCAN, with Löwdin's projections of the states", "program": "our DFT code", "known_error": "In our tests on 61 crystals, our DFT code and VASP agreed within 0.05 eV on a centre and 1 point on a share nine times in ten, but another choice of orbitals often changes a share by 10 to 60% of itself, and typically moves a centre by 0.1 eV, or by 0.3 for an early metal's d and 0.7 for a metal's p."}, "notes": ["Our DFT code projects the states on free atoms' orbitals, made orthogonal by Löwdin's method, and our own script averages over energy, so counts and shares are approximate.", "A shell's centre is the mean energy of the middle 80% of its filled states, over all its element's atoms, and its marks are the means around their 10% and 90% points. Its count includes its share of the bonds, so a formally empty shell has one too.", "In our tests against measurement (in arXiv:1505.05245 and arXiv:2007.11150), r²SCAN put the d states of Zn and Cd 1.6 to 3.2 eV too high.", "Energies are from the Fermi level, and states are counted down to −12 eV, or −17 for Sc 3d and Zn 3d. A shell may have gaps between its marks, so its centre is a mean and needn't be a level. Weight in a distant band can pull a mark far out, and the centre too.", "Densities of states are of both spins, and are converged to about 5%, except beside narrow peaks and in dips. Those at the Fermi level are averaged over about 0.1 eV, so beside a steep edge they take in its tail.", "The rest of the states lies in shells that aren't named, such as most elements' outer s, or in no orbital, as between the atoms. Most metals' empty p shells aren't projected on, so their neighbours' counts and shares take in part of that weight.", "The d shell of Sc is wide enough to take in part of the neighbours' states, so its weight in the filled states and at the Fermi level can be too high.", "These states are calculated without spin–orbit coupling, which would split Pt 5d."], "values": {"filled_shells": {"Sc 3d": {"electrons_per_atom": 1.9, "centre_eV": -2.37, "lower_mark_eV": -4.8, "upper_mark_eV": -0.3}, "Pt 5d": {"electrons_per_atom": 9.0, "centre_eV": -3.88, "lower_mark_eV": -4.6, "upper_mark_eV": -2.7}, "Cu 3d": {"electrons_per_atom": 9.7, "centre_eV": -3.21, "lower_mark_eV": -4.1, "upper_mark_eV": -2.6}, "Zn 3d": {"electrons_per_atom": 9.9, "centre_eV": -7.48, "lower_mark_eV": -7.5, "upper_mark_eV": -7.4}}, "states_at_the_fermi_level_per_eV_per_atom": 0.55, "mean_states_per_eV_per_atom_in_ranges_from_the_fermi_level": {"−1.5 to 0 eV": 0.55, "−0.3 to 0 eV": 0.6, "0 to 0.3 eV": 0.51, "0 to 1.5 eV": 0.99}, "shares_at_the_fermi_level_percent": {"Sc 3d": 57, "Pt 5d": 9, "Cu 3d": 3, "the rest": 31}, "states_at_the_fermi_level_per_eV_per_atom_of_its_element": {"Sc 3d": 0.63, "Pt 5d": 0.21, "Cu 3d": 0.12, "Zn 3d": 0.012}}, "structure": {"cell": {"a": 4.637, "c": 22.708}, "sites": [["Sc", "6c", 0, 0, 0.123], ["Sc", "6c", 0, 0, 0.3731], ["Pt", "6c", 0, 0, 0.2485], ["Cu", "3a", 0, 0, 0], ["Zn", "3b", 0, 0, 0.5]], "relaxed_in": "r²SCAN", "starting_structure": "a calculated one from the Alexandria database"}, "ground_state": {"method": "r²SCAN", "program": "our DFT code", "energy_above_hull_meV_per_atom": 2, "magnetic_order": "none"}, "notes_on_the_results": {"notes": ["Within 1.5 eV of the Fermi level the density of states, per eV and atom and averaged over about 0.1 eV, is highest (1.69) at +1.45 eV. Within 1.5 eV of the Fermi level it is lowest (0.26) at the lower end of that range."]}, "run_times": {"this_property": ["Our DFT code, r²SCAN single point with density of states (8 atoms, 9×9×9 k-mesh, 17×17×17 k-mesh for the density of states): 34 s on 16 vCPUs (AMD EPYC)."]}}